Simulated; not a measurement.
{"formula": "Au5AlSn4", "space_group": "P-1", "property": "Mössbauer parameters", "of": {"nucleus": "197Au"}, "method": {"name": "r²SCAN", "program": "dft", "known_error": "Those of linear gold(I) were 11 to 38% too small, and those of square-planar gold(III) up to 1.9 mm/s off, most of all where the measured one is near zero."}, "notes": ["Spin–orbit coupling is left out, which can move the gradients at and beside Au and Sn. In our tests it moved some heavy elements' by next to nothing, and Bi's in Bi₂Se₃ by over half.", "The line was fitted to shifts from −1.47 to +2.45 mm/s, so one outside that range may be further off."], "caution": "The crystal's structure or ground state is in some doubt; see the notes after the results.", "values": {"sites": {"Au1": {"isomer_shift_mm_per_s": null, "quadrupole_splitting_mm_per_s": -1.38, "Vzz_1e21_V_per_m2": -12.8, "asymmetry": 0.31, "Vzz_axis": "at 24° to its shortest bond (to Sn)"}, "Au2": {"isomer_shift_mm_per_s": null, "quadrupole_splitting_mm_per_s": 1.31, "Vzz_1e21_V_per_m2": 11.4, "asymmetry": 0.73, "Vzz_axis": "at 25° to its shortest bond (to Al)"}, "Au3": {"isomer_shift_mm_per_s": null, "quadrupole_splitting_mm_per_s": -1.33, "Vzz_1e21_V_per_m2": -12.1, "asymmetry": 0.49, "Vzz_axis": "at 22° to its shortest bond (to Al)"}}}, "structure": {"cell": {"a": 5.55, "b": 6.196, "c": 7.122, "alpha": 86.33, "beta": 113.71, "gamma": 105.35}, "sites": [["Au", "1a", 0, 0, 0], ["Au", "2i", 0.1767, 0.8557, 0.6093], ["Au", "2i", 0.393, 0.6566, 0.1958], ["Al", "1d", 0.5, 0, 0], ["Sn", "2i", 0.1308, 0.4259, 0.7979], ["Sn", "2i", 0.3488, 0.2313, 0.3715]], "relaxed_in": "r²SCAN", "starting_structure": "a calculated one from the Alexandria database"}, "ground_state": {"method": "r²SCAN", "program": "dft", "energy_above_hull_meV_per_atom": 76, "magnetic_order": "none"}, "notes_on_the_results": {"notes": ["The parameters are for atoms at rest. Velocities are for the γ ray of 77.3 keV. The splitting has the sign of eQVzz, for the ground level's tabulated quadrupole moment Q of +547 mb (Stone, IAEA, INDC(NDS)-0833, 2021). A site's number counts its element's sites in the structure's order.", "At Au1 the isomer shift comes out as +4.62 mm/s.", "At Au2 the isomer shift comes out as +4.13 mm/s.", "At Au3 the isomer shift comes out as +4.70 mm/s.", "By Löwdin's projections in the DFT code, Au1's d orbitals hold 9.64 electrons, and dxy + dx²−y² − (dxz + dyz)/2 − dz² is +0.05, with z along the axis of Vzz; Au2's d orbitals hold 9.64 electrons, and dxy + dx²−y² − (dxz + dyz)/2 − dz² is −0.02, with z along the axis of Vzz; Au3's d orbitals hold 9.60 electrons, and dxy + dx²−y² − (dxz + dyz)/2 − dz² is +0.04, with z along the axis of Vzz. These counts move charge from anions to cations, so they compare only between sites with like neighbours, and to about 0.03 electron. A positive imbalance makes Vzz more positive, but uneven p orbitals, which aren't counted, often outweigh it.", "The isomer shift is against a source in Pt, from the density at the nucleus by a straight line that is fitted to the measured shifts of 12 sites. It misses those by nearly a fifth of their range, so the shift isn't given as a value.", "The remaining notes are on the crystal's structure and ground state.", "The crystal's relaxation moved far from the starting structure."]}, "run_times": {"this_property": ["r²SCAN single point with electric field gradients (10 atoms, 2,100 k-points): 58 s on 16 vCPUs (AMD EPYC).", "r²SCAN single point with electric field gradients on a coarser k-mesh as a check (10 atoms, 972 k-points): 87 s on 16 vCPUs (Intel Xeon).", "r²SCAN single point (10 atoms, 480 k-points): 32 s on 16 vCPUs (AMD EPYC).", "Together these used 47 vCPU-minutes."]}}